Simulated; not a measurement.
{"formula": "Cs2AuVS4", "space_group": "Fddd", "property": "Bader charges", "method": {"name": "r²SCAN+rVV10, with Bader's analysis of the density", "program": "our DFT code", "known_error": "In our tests on over 100 crystals, our DFT code's and VASP's mean charges of an element differed by 0.01 e in the median, and by about 0.3 e at most, in perchlorates, where our DFT code's match a calculation with all the electrons."}, "notes": ["A Bader charge is not an oxidation state: in a salt it's usually smaller, and in an alloy it also counts how the atoms share the space.", "Our own script averages the atoms' charges, and gives any maximum of the density on a bond between two like atoms of a non-metal or metalloid to those atoms.", "The values leave out spin–orbit coupling.", "The remaining notes are on the crystal's structure and ground state.", "The gap in r²SCAN+rVV10 is typically 20 to 30% too narrow, by our tests."], "values": {"mean_charges_e": {"Cs": 0.83, "Au": 0.06, "V": 1.58, "S": -0.82}, "mean_basin_volumes_Å3": {"Cs": 37.7, "Au": 24.2, "V": 9.5, "S": 31.3}}, "structure": {"origin_choice": 2, "cell": {"a": 5.672, "b": 13.945, "c": 23.712}, "sites": [["Cs", "16g", 0.125, 0.125, 0.3016], ["Au", "8a", 0.125, 0.125, 0.125], ["V", "8b", 0.125, 0.125, 0.625], ["S", "32h", 0.0842, 0.2812, 0.821]], "relaxed_in": "r²SCAN+rVV10", "starting_structure": "a calculated one from the Alexandria database"}, "ground_state": {"method": "r²SCAN+rVV10", "program": "our DFT code", "energy_above_hull_meV_per_atom": 16, "magnetic_order": "none"}, "run_times": {"this_property": ["Our DFT code, r²SCAN+rVV10 single point with Bader charges (16 atoms, 80 k-points): 59 s on 4 vCPUs (Intel Xeon)."]}}